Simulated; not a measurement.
{"formula": "TiNiRuPt", "space_group": "Pmmm", "property": "Bader charges", "method": {"name": "r²SCAN, with Bader's analysis of the density", "program": "our DFT code", "known_error": "In our tests on over 100 crystals, our DFT code's and VASP's mean charges of an element differed by 0.01 e in the median, and by about 0.3 e at most, in perchlorates, where our DFT code's match a calculation with all the electrons."}, "notes": ["A Bader charge is not an oxidation state: in a salt it's usually smaller, and in an alloy it also counts how the atoms share the space.", "Our own script averages the atoms' charges, and gives any maximum of the density on a bond between two like atoms of a non-metal or metalloid to those atoms.", "Electrons between the atoms, as in an electride, count as an atom's unless the density has a maximum there.", "The values leave out spin–orbit coupling."], "caution": "The crystal's structure or ground state is in some doubt; see the notes after the results.", "values": {"mean_charges_e": {"Ti": 1.55, "Ni": -0.07, "Ru": -0.4, "Pt": -1.07}, "mean_basin_volumes_Å3": {"Ti": 8.7, "Ni": 11.3, "Ru": 15.7, "Pt": 18.2}}, "structure": {"cell": {"a": 3.611, "b": 3.788, "c": 3.947}, "sites": [["Ti", "1a", 0, 0, 0], ["Ni", "1g", 0, 0.5, 0.5], ["Ru", "1f", 0.5, 0.5, 0], ["Pt", "1d", 0.5, 0, 0.5]], "relaxed_in": "r²SCAN", "starting_structure": "a calculated one from the Alexandria database"}, "ground_state": {"method": "r²SCAN", "program": "our DFT code", "energy_above_hull_meV_per_atom": 50, "magnetic_order": "ferromagnetic", "kind_of_order_is_decided_in_this_method": false}, "notes_on_the_results": {"notes": ["The remaining notes are on the crystal's structure and ground state.", "The magnetic order is undecided, since the lowest states are too close to rank with confidence. DFT often gives a metal weak moments that the real one lacks, so this one's may not be real."]}, "run_times": {"this_property": ["Our DFT code, r²SCAN single point with Bader charges (4 atoms, 4,004 k-points, spin-polarised): 41 s on 16 vCPUs (AMD EPYC)."]}}